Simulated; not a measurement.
{"formula": "Co3Ni", "space_group": "Pmm2", "property": "electric field gradients and quadrupole couplings", "method": {"name": "r²SCAN", "program": "our DFT code", "known_error": "In our tests on 74 crystals, none a known magnet or with a U, 83 quadrupole couplings lay typically 10% from the measured ones, but small ones can be far off, and in four salts with nearly degenerate d orbitals Fe's Mössbauer splittings were mostly 1.6 to 3 times too large."}, "notes": ["The gradients are for atoms at rest. Vzz is the tensor's principal value of largest size. A coupling is the size of eQVzz/h, for the isotope's tabulated quadrupole moment Q (Stone, IAEA, INDC(NDS)-0833, 2021). A site's number counts its element's sites in the structure's order.", "The gradient at Ni is less sure than the known error says. In our repeats of gradients over 0.3 × 10²¹ V/m² that passed our other checks, our DFT code's and VASP's sizes differed by over a quarter at 17 of 48 sites of Ni and 12 of 44 of Ir, against 4% of all others.", "The gradients are those of the magnetic state, whose order, uneven filling of the orbitals or slight distortion can give a site a gradient or an asymmetry that the structure's symmetry forbids. Where it makes a site's atoms differ, the largest is given. An NQR line leaves out the hyperfine field of that order, which would split it.", "The remaining notes are on the crystal's structure and ground state.", "r²SCAN puts the magnetic metals Cr, Fe and Co too low in energy beside many of their compounds, so one that has been made can seem unstable, most of all where that element is among its competing phases.", "r²SCAN can give a metal moments that are too large, or that the real one lacks, and can choose the wrong order."], "caution": "Some of these results are doubtful; see the notes after them.", "structure": {"cell": {"a": 2.459, "b": 4.004, "c": 4.307}, "sites": [["Co", "1a", 0, 0, 0], ["Co", "1b", 0, 0.5, 0.328], ["Co", "1c", 0.5, 0, 0.5003], ["Ni", "1d", 0.5, 0.5, 0.8305]], "relaxed_in": "r²SCAN", "starting_structure": "a calculated one from the Alexandria database"}, "values": {"sites": {"Co1": {"Vzz_1e21_V_per_m2": -1.39, "asymmetry": 0.42, "Vzz_axis": "along c", "isotope": "59Co", "quadrupole_coupling_size_MHz": 14.1, "highest_NQR_line_MHz": 2.96}, "Co2": {"Vzz_1e21_V_per_m2": 2.02, "asymmetry": 0.71, "Vzz_axis": "along c", "isotope": "59Co", "quadrupole_coupling_size_MHz": 20.5, "highest_NQR_line_MHz": 4.15}, "Co3": {"Vzz_1e21_V_per_m2": -1.69, "asymmetry": 0.73, "Vzz_axis": "along a (towards a neighbouring Co)", "isotope": "59Co", "quadrupole_coupling_size_MHz": 17.2, "highest_NQR_line_MHz": 3.48}, "Ni": {"Vzz_1e21_V_per_m2": 1.18, "asymmetry": 0.35, "isotope": "61Ni", "quadrupole_coupling_size_MHz": 4.63, "highest_NQR_line_MHz": 2.36}}}, "ground_state": {"method": "r²SCAN", "program": "our DFT code", "energy_above_hull_meV_per_atom": 22, "magnetic_order": "ferromagnetic"}, "notes_on_the_results": {"notes": ["By Löwdin's projections, Co1's d orbitals hold 7.76 electrons, and dxy + dx²−y² − (dxz + dyz)/2 − dz² is −0.04, with z along the axis of Vzz; Co2's d orbitals hold 7.77 electrons, and dxy + dx²−y² − (dxz + dyz)/2 − dz² is +0.05, with z along the axis of Vzz; Co3's d orbitals hold 7.78 electrons, and dxy + dx²−y² − (dxz + dyz)/2 − dz² is −0.06, with z along the axis of Vzz. These counts move charge from anions to cations, so they compare only between sites with like neighbours, and to about 0.03 electron. A positive imbalance makes Vzz more positive, but uneven p orbitals, which aren't counted, often outweigh it.", "At Ni, a coarser mesh of k-points may change the gradient by up to a quarter, or by 0.04 × 10²¹ V/m² where it is small.", "The remaining notes are on the crystal's structure and ground state.", "The crystal lies 22 meV per atom above another structure of this formula, one from the Materials Project in space group P6_3/mmc."]}, "run_times": {"this_property": ["Our DFT code, r²SCAN single point with electric field gradients, 2 runs (4 atoms, spin-polarised): 1.8 min (9,240 k-points) and 4.0 min (23,040 k-points) on 16 vCPUs (AMD EPYC).", "Our DFT code, r²SCAN single point (4 atoms, 4,992 k-points, spin-polarised): 73 s on 16 vCPUs (AMD EPYC).", "Together these used 1.9 vCPU-hours."]}}